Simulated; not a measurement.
{"formula": "Ba2AlWO6", "space_group": "I4/mmm", "property": "effective masses", "method": {"name": "r²SCAN+U without spin–orbit coupling or phonons, as the bare bands' conductivity masses, averaged over each edge's carriers at 300 K", "program": "The DFT code and BoltzTraP2 26.3.1"}, "notes": ["A carrier's mass is the harmonic mean over directions.", "The distance to the next band is the least at one k-point, among the states within 0.1 eV of the edge.", "The masses are averaged over magnetic domains.", "Spin–orbit coupling on its heavy atoms can change the masses markedly.", "The moments are held in their order, which a real crystal may have lost at 300 K. Another order, even of nearly the same energy, can halve or double a heavy mass.", "These masses can depend strongly on the U, and with the same U two codes differed by a quarter in one of our tests. Real carriers in such a crystal may hop as small polarons, which are left out.", "The remaining notes are on the crystal's structure and ground state.", "The gap in r²SCAN+U may be too narrow, but a U on Mo or W can also open a gap in a crystal that is really a metal.", "The magnetic orders were compared without spin–orbit coupling, which is strong on W, and can change which is lowest.", "r²SCAN+U can choose the wrong magnetic order, or give one to a crystal that really has none.", "A U can give moments to a compound with one d electron that really has none, as it does the metal SrVO₃, and VO₂, whose ions really pair."], "caution": "Some of these results are doubtful; see the notes after them.", "values": {"electron_mass_mₑ": 1.3, "electron_masses_by_direction_mₑ": {"in the ab plane": 1.6, "along c": 0.88}, "electron_density_of_states_mass_mₑ": 2.4, "effective_density_of_conduction_states_at_300_K_per_cm3": 9.5e+19, "distance_to_the_next_conduction_band_of_its_spin_eV": 0.13, "hole_mass_mₑ": 3.3, "hole_masses_by_direction_mₑ": {"in the ab plane": 2.4, "along c": 11}, "hole_density_of_states_mass_mₑ": 3.4, "effective_density_of_valence_states_at_300_K_per_cm3": 1.6e+20, "distance_to_the_next_valence_band_of_its_spin_eV": 1.85}, "structure": {"cell": {"a": 5.662, "c": 7.85}, "sites": [["Ba", "4d", 0, 0.5, 0.25], ["Al", "2a", 0, 0, 0], ["W", "2b", 0, 0, 0.5], ["O", "4e", 0, 0, 0.255], ["O", "8h", 0.2445, 0.2445, 0]], "relaxed_in": "r²SCAN+U (U = 3 eV on W)", "starting_structure": "a calculated one from the Alexandria database"}, "ground_state": {"method": "r²SCAN+U", "program": "dft", "energy_above_hull_meV_per_atom": 73, "magnetic_order": "antiferromagnetic"}, "notes_on_the_results": {"notes": ["The magnetic cell is twice as large as the crystal's primitive cell. That folds the bands, so the next band can be the same one, brought from another wavevector.", "The remaining notes are on the crystal's structure and ground state.", "The lowest calculated mixture of competing phases rests on the fitted energy of W, with which that metal's compounds are usually off by 0.1 eV for each of its atoms, and seldom by over 0.3. Alloys and other metal-rich compounds of W are left out in r²SCAN+U, and one of them might lower the mixture."], "on_the_method": {"known_error": "We have no test on magnets or on bands as narrow as its holes', whose masses depend strongly on the functional and the U, and whose real carriers often hop as small polarons."}}, "run_times": {"this_property": ["r²SCAN+U single point with band energies, 5 runs (20 atoms, 192 k-points, spin-polarised): from 21 s (bands at 50 k-points) to 64 s (bands at 320 k-points) on 16 vCPUs (AMD EPYC), summing to 3.5 min.", "BoltzTraP2, band interpolation and Boltzmann transport (20 atoms, 8 bands, 541 irreducible k-points): 6 s on 4 vCPUs (AMD EPYC).", "Together these used 56 vCPU-minutes."]}}